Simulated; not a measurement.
{"formula": "AgP15", "space_group": "P-1", "property": "point defect", "of": {"defect": "S on P's site", "site": ["P", "2i", 0.3667, 0.5488, 0.6286]}, "method": {"name": "r²SCAN+rVV10 supercell at one k-point, searched from several starting structures in PBEsol, corrected for its size, and set against HSE06's band edges", "program": "VASP 6.6.1, with our DFT code for the band edges and the permittivity, and pydefect 0.10.1 for the correction", "known_error": "Twenty donors' levels were 0.15 eV from measured ones on average, but the seven deeper than 0.1 eV were 0.4 off and the worst 1.4; formation energies were 0.5 eV off for Schottky and Frenkel pairs, nearly all in halides, and a like calculation of neutral oxygen vacancies was 0.8 eV off."}, "notes": ["Only the nearest neighbours are listed, so longer bonds may be left out.", "The remaining notes are on the crystal's structure and ground state.", "The gap in r²SCAN+rVV10 is typically 20 to 30% too narrow, by our tests."], "values": {"host_band_gap_eV": 1.65, "stable_charges": [1, -1], "further_charges_may_be_stable": true, "transition_levels": [{"charges": "+1/-1", "above_valence_band_eV": 1.18, "below_conduction_band_eV": 0.46}], "formation_energy_with_fermi_level_at_valence_band_top_eV": {"+1": -0.48, "0": 0.7, "-1": 1.89}, "formation_energy_with_fermi_level_in_mid_gap_eV": 0.34, "growth_for_these_energies": {"favours_the_defect": "most", "chemical_potentials_from_elements_at_0_K_eV": {"S": -0.39, "P": 0.0}, "in_equilibrium_with": ["the phases into which the crystal would decompose, in its place", "elemental P", "solid Ag₂PS₃ from the Materials Project"]}, "capture_of_a_carrier": {"charge_before": -1, "captures": "hole", "zero_phonon_line_eV": 1.18, "relaxation_energy_eV": 0.24, "mean_phonon_energy_meV": 21, "huang_rhys_factor": 11.2, "classical_barrier_to_nonradiative_capture_eV": 0.95, "emission_peak_if_radiative_eV": 0.95, "emission_width_at_300_K_eV": 0.27}}, "structure": {"cell": {"a": 6.986, "b": 8.995, "c": 11.19, "alpha": 100.17, "beta": 99.12, "gamma": 106.04}, "sites": [["Ag", "2i", 0.1678, 0.2754, 0.5006], ["P", "2i", 0.0398, 0.8372, 0.3475], ["P", "2i", 0.0568, 0.4525, 0.2275], ["P", "2i", 0.1099, 0.2362, 0.8538], ["P", "2i", 0.1206, 0.6519, 0.6434], ["P", "2i", 0.1682, 0.8271, 0.0722], ["P", "2i", 0.1813, 0.4949, 0.9027], ["P", "2i", 0.1966, 0.0773, 0.1479], ["P", "2i", 0.2446, 0.6856, 0.3464], ["P", "2i", 0.2684, 0.0797, 0.3506], ["P", "2i", 0.2797, 0.8825, 0.7758], ["P", "2i", 0.3667, 0.5488, 0.6286], ["P", "2i", 0.4111, 0.7758, 0.21], ["P", "2i", 0.459, 0.5674, 0.8262], ["P", "2i", 0.449, 0.9979, 0.651], ["P", "2i", 0.4857, 0.177, 0.095]], "relaxed_in": "r²SCAN+rVV10", "starting_structure": "a calculated one from the Materials Project"}, "ground_state": {"method": "r²SCAN+rVV10", "program": "our DFT code", "energy_above_hull_meV_per_atom": 6, "magnetic_order": "none"}, "notes_on_the_results": {"notes": ["Charges from +1 to −1 were calculated, in a supercell of 64 atoms whose images lie 9.7 Å apart. There, at one k-point, VASP relaxed twelve defect structures with PBEsol, and then, with r²SCAN+rVV10, the best at each charge that the defect held. A relaxation stops, often at its first step in the second functional, once it is predicted to gain under 4 meV more in the first or 8 meV in the second, and that gain is counted. One that runs out of steps may have up to 50 meV left. The size correction (after Kumagai and Oba) uses a static permittivity of 8.7 to 13.1 by axis. Of three sites it is on the one that is lowest at a charge of +1, by 0.88 and 0.90 eV in PBEsol. Its other charges were started only there, and on another site its levels may differ. Of the 15 sites that P has, only three were calculated.", "Aligned by the mean electrostatic potential, HSE06's valence-band top lies 0.28 eV below r²SCAN+rVV10's, and its conduction-band bottom 0.21 eV above r²SCAN+rVV10's, whose gap is 1.16 eV with the supercell's settings. Unless it is said below, a deep level stays put while those edges move, so its depth changes by that edge's shift.", "The level (+1/−1) takes more than one electron at once, but there the charge 0 lies 0.00 eV higher, so near that a negative U isn't shown.", "At a charge of +1, it has 2 P at 2.14 Å, where P had 2 P at 2.17 Å and 1 Ag at 2.50 Å. At a charge of −1, it has 1 P at 2.06 Å and 1 Ag at 2.54 Å, where P had 2 P at 2.17 Å and 1 Ag at 2.50 Å, and lies 0.9 Å off the site.", "These energies put the crystal 6 meV per atom above its competing phases, which is within the functional's error, so the chemical potentials are those at which those phases coexist.", "At a charge of −1 the defect can capture a hole from the valence-band top, which frees 1.18 eV. The atoms then move, by 3.3 amu^½ Å in mass-weighted distance, and give 0.24 eV to phonons, so the emission peaks at 0.95 eV. By the forces that set off that motion, the phonons' mean energy is 21 meV, and so the Huang–Rhys factor is 11. That makes the band 0.17 eV wide at half its height in the cold, and 0.27 eV at 300 K. The two states' parabolas cross 0.95 eV up, which is the classical barrier to capture without light. Any error in HSE06's gap passes into these energies. This capture is at the level (0/−1), 1.18 eV above the valence-band top and 0.47 eV below the conduction-band bottom. That isn't among the levels above, since the state at a charge of 0 misses being stable by 0.00 eV where it comes nearest. In that state, with one unpaired electron and 67% of the atoms' spin on one P and one S, it has 1 P at 2.06 Å and 1 Ag at 2.61 Å, where P had 2 P at 2.17 Å and 1 Ag at 2.50 Å, and lies 0.4 Å off the site. Stiff modes rule the phonons' mean energy, so the Huang–Rhys factor is a lower bound. In our tests in GaN, this method's emission peaks were 0.15 to 0.9 eV too low.", "With the Fermi level less than 0.48 eV above the valence-band top its energy is below zero, so it would form until it had pushed the Fermi level back."]}, "run_times": {"this_property": ["Our DFT code, r²SCAN single point (32 atoms, 18 k-points): 18 s on 4 vCPUs (Intel Xeon 6975P-C).", "Our DFT code, r²SCAN single point (32 atoms, 72 k-points): 4 s on one H100 GPU.", "Our DFT code, r²SCAN single point with band energies, 3 runs (32 atoms, 18 k-points): from 4 s (bands at 30 k-points) to 5 s (bands at 82 k-points) on one H100 GPU, summing to 14 s.", "Our DFT code, r²SCAN single point with band energies (32 atoms, 18 k-points, bands at 15 k-points): 47 s on 4 vCPUs (Intel Xeon 6975P-C).", "Our DFT code, r²SCAN single point with band energies, 2 runs (32 atoms): 8 s (18 k-points, bands at 15 k-points) and 19 s (30 k-points, bands at 4 k-points) on 16 vCPUs.", "Our DFT code, HSE06 single point with band energies (32 atoms, 18 k-points, bands at 4 k-points): 8.5 min on 32 vCPUs (Intel Xeon).", "Our DFT code, r²SCAN DFPT Γ-point phonons, permittivity and Born charges with their ground state (32 atoms, 48 k-points, 480-point k-mesh for the field's response in a reduced basis): 62 min on 32 vCPUs (AMD EPYC).", "pydefect, finite-size charge corrections, 12 runs: 2 to 4 s each on 4 vCPUs (Intel Xeon), summing to 32 s.", "Its runs, timed or not, include those on the perfect crystal, and any on an element, but not those behind its hull of competing phases."]}}